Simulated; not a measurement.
{"formula": "SrPd2GaAl", "space_group": "P4/nmm", "property": "Bader charges", "method": {"name": "r²SCAN, with Bader's analysis of the density", "program": "our DFT code", "known_error": "In our tests on over 100 crystals, our DFT code's and VASP's mean charges of an element differed by 0.01 e in the median, and by about 0.3 e at most, in perchlorates, where our DFT code's match a calculation with all the electrons."}, "notes": ["Sites are numbered by element in the order of the structure's list, and are given only where an element's atoms differ by 0.05 e or more.", "A Bader charge is not an oxidation state: in a salt it's usually smaller, and in an alloy it also counts how the atoms share the space.", "Our own script averages the atoms' charges, and gives any maximum of the density on a bond between two like atoms of a non-metal or metalloid to those atoms.", "Electrons between the atoms, as in an electride, count as an atom's unless the density has a maximum there."], "structure": {"origin_choice": 2, "cell": {"a": 4.38, "c": 10.398}, "sites": [["Sr", "2c", 0.25, 0.25, 0.2427], ["Pd", "2a", 0.75, 0.25, 0], ["Pd", "2c", 0.25, 0.25, 0.6287], ["Ga", "2c", 0.25, 0.25, 0.878], ["Al", "2b", 0.75, 0.25, 0.5]], "relaxed_in": "r²SCAN", "starting_structure": "a calculated one from the Open Quantum Materials Database"}, "values": {"mean_charges_e": {"Sr": 1.4, "Pd": -1.48, "Ga": 0.17, "Al": 1.38}, "charges_of_unlike_sites_e": {"Pd1": -0.75, "Pd2": -2.2}, "mean_basin_volumes_Å3": {"Sr": 18.4, "Pd": 26.5, "Ga": 17.2, "Al": 11.1}}, "ground_state": {"method": "r²SCAN", "program": "our DFT code", "energy_above_hull_meV_per_atom": 36, "magnetic_order": "none"}, "run_times": {"this_property": ["Our DFT code, r²SCAN single point with Bader charges (10 atoms, 432 k-points): 42 s on 4 vCPUs (Intel Xeon)."]}}